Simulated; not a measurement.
{"formula": "MgPtNpO6", "space_group": "P-31c", "property": "Bader charges", "method": {"name": "r²SCAN, with Bader's analysis of the density", "program": "our DFT code", "known_error": "In our tests on over 100 crystals, our DFT code's and VASP's mean charges of an element differed by 0.01 e in the median, and by about 0.3 e at most, in perchlorates, where our DFT code's match a calculation with all the electrons."}, "notes": ["A Bader charge is not an oxidation state: in a salt it's usually smaller, and in an alloy it also counts how the atoms share the space.", "Our own script averages the atoms' charges, and gives any maximum of the density on a bond between two like atoms of a non-metal or metalloid to those atoms.", "The values leave out spin–orbit coupling.", "The remaining notes are on the crystal's structure and ground state.", "A partly filled 5f shell has several states in r²SCAN, and a calculation can end in one that is up to 0.1 eV per atom above the lowest, with another gap and another ranking of the magnetic orders.", "The ground state's moments on neptunium are the spins alone, without the orbital moments that spin–orbit coupling brings. The real moments on neptunium, and their order, may be quite different, or they may vanish.", "r²SCAN puts the filled 5f levels of neptunium too high and the empty ones too low, so the real gap may be much wider than r²SCAN's, as it was by 1.5 to 2 eV in our tests of three dioxides.", "With spin–orbit coupling a gap in r²SCAN is usually too narrow, so it needn't be nearer the real one than the gap without.", "r²SCAN can choose the wrong magnetic order, or give one to a crystal that really has none."], "caution": "The crystal's structure or ground state is in some doubt; see the notes after the results.", "structure": {"cell": {"a": 5.192, "c": 9.214}, "sites": [["Mg", "2b", 0, 0, 0], ["Pt", "2c", "1/3", "2/3", 0.25], ["Np", "2d", "2/3", "1/3", 0.25], ["O", "12i", 0.0093, 0.3424, 0.1296]], "relaxed_in": "r²SCAN", "starting_structure": "a calculated one from the Alexandria database"}, "values": {"mean_charges_e": {"Mg": 1.78, "Pt": 1.61, "Np": 2.77, "O": -1.03}, "mean_basin_volumes_Å3": {"Mg": 4.9, "Pt": 12.3, "Np": 13.8, "O": 12.8}}, "ground_state": {"method": "r²SCAN", "program": "our DFT code", "energy_above_hull_meV_per_atom": 41, "magnetic_order": "ferromagnetic", "kind_of_order_is_decided_in_this_method": false}, "notes_on_the_results": {"notes": ["The remaining notes are on the crystal's structure and ground state.", "The magnetic order is undecided, since the lowest states are too close to rank with confidence."]}, "run_times": {"this_property": ["Our DFT code, r²SCAN single point with Bader charges (18 atoms, 196 k-points, spin-polarised): 19 s on 16 vCPUs (Intel Xeon)."]}}